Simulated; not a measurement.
{"formula": "Ba2LaTaO6", "space_group": "P2_1/c", "property": "point defect", "of": {"defect": "La on Ta's site"}, "method": {"name": "HSE06 supercell at one k-point, with the atoms held where r²SCAN left them after a search in PBEsol, and corrected for its size", "program": "VASP 6.6.1, with our DFT code for the band gap and the permittivities, and pydefect 0.10.1 for the correction"}, "notes": ["Charges from +2 to −2 were calculated, in a supercell of 80 atoms whose images lie 12.2 Å apart. There, at one mean-value k-point, away from Γ, VASP relaxed 16 defect structures with PBEsol, and then, with r²SCAN, the best at each charge that the defect held. A relaxation stops, often at its first step in the second functional, once it is predicted to gain under 4 meV more in the first or 8 meV in the second, and that gain is counted. One that runs out of steps may have up to 50 meV left. The size correction (after Kumagai and Oba) uses a static permittivity of 31 to 47 by axis.", "Where La has a partly filled d or f shell, its levels are less sure, since its structures and spins come from semilocal functionals, and a hybrid too can misplace such a shell.", "This La has no valence electron left to give once the defect's charge is −2, so at 0 the further holes are on the host's atoms. Only the nearest neighbours are listed, so longer bonds may be left out.", "In such a compound of Ta, HSE06's gap may be too wide as well as too narrow, and the levels' depths err with it.", "The remaining notes are on the crystal's structure and ground state.", "In a wide-gap oxide of Ti, V, Nb, Ta, Mo or W, the gap in r²SCAN is typically 0 to 15% below the measured edge of absorption, by our tests."], "caution": "Some of these results are doubtful; see the notes after them.", "values": {"host_band_gap_eV": 5.09, "stable_charges": null, "transition_levels": [{"charges": "+1/0", "above_valence_band_eV": null, "below_conduction_band_eV": null}, {"charges": "0/-2", "above_valence_band_eV": 1.41, "below_conduction_band_eV": 3.68}]}, "structure": {"cell": {"a": 6.165, "b": 6.097, "c": 10.537, "beta": 125.15}, "sites": [["Ba", "4e", 0.2585, 0.0067, 0.752], ["La", "2a", 0, 0, 0], ["Ta", "2d", 0.5, 0, 0.5], ["O", "4e", 0.2029, 0.0045, 0.2737], ["O", "4e", 0.3053, 0.7222, 0.0387], ["O", "4e", 0.3227, 0.2395, 0.5391]], "relaxed_in": "r²SCAN", "starting_structure": "a calculated one from the Materials Project"}, "ground_state": {"method": "r²SCAN", "program": "our DFT code", "energy_above_hull_meV_per_atom": 0, "magnetic_order": "none"}, "notes_on_the_results": {"notes": ["VASP then ran HSE06 on five of the defect's structures and on the perfect cell, with the atoms held. Those are the states that were stable in r²SCAN or might become so, with any other spin that lay lowest in PBEsol but that neither of the two could hold, and the hybrid hasn't tested any other charge. The valence-band top is the perfect cell's highest level, moved by r²SCAN's step from its k-point to the true top, and the gap of 5.1 eV is HSE06's by our DFT code. These values leave out spin–orbit coupling, which narrows the ground state's gap by 0.02 eV.", "The study in r²SCAN has these doubts. At a charge of +1, but for the move of the valence-band top to HSE06's, holes are bound hardly more deeply than in the perfect crystal, if at all, and may lie on the host. So that charge isn't counted. Whether a charge more positive than 0 is stable isn't known, since that turns on an energy that this method can't give. The hybrid ran only on its structures, so a level beside a charge of +1 isn't settled here either.", "As the Fermi level rises through the gap, the defect's charge seems to go from +1 to 0, then −2. (+1/0) isn't settled, and came out 0.72 eV above the valence-band top and 4.37 eV below the conduction-band bottom. (0/−2) lies 1.41 eV above the valence-band top and 3.68 eV below the conduction-band bottom. It takes more than one electron at once (negative U), and there the charge −1 lies 0.39 eV higher.", "Counting from the valence-band top, the study from r²SCAN's energies, in the same gap, has (+1/0) at 1.08 eV; (0/−1) at 1.35 eV; (−1/−2) at 1.36 eV. Not all of that study's levels are settled.", "At a charge of −2, it has 6 O at 2.33 to 2.36 Å, where Ta had 6 O at 2.00 Å. At a charge of 0, it has 6 O at 2.24 to 2.49 Å, where Ta had 6 O at 2.00 Å, and one O atom has moved 1.3 Å off its site, and two O have formed a bond of 1.48 Å. At a charge of +1, with one unpaired electron and 76% of the atoms' spin on two O, it has 6 O at 2.21 to 2.47 Å, where Ta had 6 O at 2.00 Å, and one O atom has moved 1.3 Å off its site, and two O have formed a bond of 1.48 Å.", "At a charge of 0, HSE06 leaves a force of 0.8 eV/Å, net of any in the perfect cell, on an atom, so that state might gain up to some tenths of an eV by relaxing.", "In r²SCAN another spin lay about as low at a charge of 0. The hybrid may not have been run with that spin, so such a charge may be more stable than it seems here."], "on_the_method": {"known_error": "This sort of defect wasn't checked systematically, but donors' levels deeper than 0.1 eV were 0.3 eV from measured ones on average, and anion vacancies' 0.5 eV."}}, "run_times": {"this_property": ["Our DFT code, r²SCAN single point (20 atoms, 36 k-points): 9 s on 4 vCPUs (AMD EPYC).", "Our DFT code, r²SCAN single point (20 atoms, 108 k-points): 12 s on 16 vCPUs (AMD EPYC).", "Our DFT code, HSE06 single point with band energies (20 atoms, 18 k-points, bands at 4 k-points): 1.7 min on 16 vCPUs (AMD EPYC).", "Our DFT code, r²SCAN single point with band energies (20 atoms, 75 k-points, bands at 4 k-points): 13 s on 4 vCPUs (AMD EPYC).", "Our DFT code, r²SCAN DFPT Γ-point phonons, permittivity and Born charges with their ground state (20 atoms, 36 k-points, further k-points of its own for the field's response): 80 s on 16 vCPUs (AMD EPYC).", "pydefect, finite-size charge corrections, 24 runs: 2 to 3 s each on 4 vCPUs, summing to 54 s.", "Its runs, timed or not, include those on the perfect crystal, and the semilocal search for the defect's structures."]}}